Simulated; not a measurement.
{"formula": "TiS", "space_group": "P-6m2", "property": "band gap", "method": {"name": "HSE06, without phonons or spin–orbit coupling", "program": "dft", "known_error": "In our tests HSE06 closed several narrow gaps, of up to 0.3 eV, and an optical one of 0.75 eV. A zero can also be false where the real crystal has a lower symmetry."}, "notes": ["The calculation keeps the crystal's symmetry, so it could miss a gap that needs orbitals or charges to order, or atoms to pair."], "structure": {"cell": {"a": 3.266, "c": 3.212}, "sites": [["Ti", "1a", 0, 0, 0], ["S", "1d", "1/3", "2/3", 0.5]], "relaxed_in": "r²SCAN", "starting_structure": "a calculated one from the Materials Project"}, "values": {"band_gap_eV": 0.0}, "ground_state": {"method": "r²SCAN", "program": "dft", "energy_above_hull_meV_per_atom": 0, "band_gap_eV": 0.0, "magnetic_order": "none"}, "notes_on_the_results": {"notes": ["The valence and conduction bands overlap, by at least 0.32 eV."]}, "run_times": {"this_property": ["HSE06 single point with band energies (2 atoms, 576 k-points, bands at 10 k-points): 27 s on 16 vCPUs (Intel Xeon).", "HSE06 single point (2 atoms, 576 k-points): 8 s on 16 vCPUs (AMD EPYC).", "Together these used 9.3 vCPU-minutes."]}}